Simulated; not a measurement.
{"formula": "Ba3PdIn2", "space_group": "C2/c", "property": "electric field gradients and quadrupole couplings", "method": {"name": "r²SCAN", "program": "our DFT code", "known_error": "In our tests on 74 crystals, 83 quadrupole couplings of various elements lay typically 10% from the measured ones, and within 25% four times in five, though small ones can be far off."}, "notes": ["The gradients are for atoms at rest. Vzz is the tensor's principal value of largest size. A coupling is the size of eQVzz/h, for the isotope's tabulated quadrupole moment Q (Stone, IAEA, INDC(NDS)-0833, 2021). A site's number counts its element's sites in the structure's order.", "Spin–orbit coupling is left out, which can move the gradients at and beside In. In our tests it moved some heavy elements' by next to nothing, and Bi's in Bi₂Se₃ by over half.", "The gradient at Pd is what is left of large parts that cancel. In our repeats of gradients over 0.3 × 10²¹ V/m² that passed our other checks, our DFT code's and VASP's sizes differed by over a quarter at 3 of 36 sites of Pd and 12 of 55 of Pt."], "caution": "Some of these results are doubtful; see the notes after them.", "values": {"sites": {"Ba1": {"Vzz_1e21_V_per_m2": 4.38, "asymmetry": 0.06, "isotope": "137Ba", "quadrupole_coupling_size_MHz": 25.0, "highest_NQR_line_MHz": 12.5}, "Ba2": {"Vzz_1e21_V_per_m2": -6.43, "asymmetry": 0.61, "isotope": "137Ba", "quadrupole_coupling_size_MHz": 36.7, "highest_NQR_line_MHz": 19.4}, "Pd": {"Vzz_1e21_V_per_m2": -13.5, "asymmetry": 0.25, "isotope": "105Pd", "quadrupole_coupling_size_MHz": 216, "highest_NQR_line_MHz": 63.9}, "In": {"Vzz_1e21_V_per_m2": -9.47, "asymmetry": 0.26, "Vzz_axis": "at 28° to its shortest bond (to Pd)", "isotope": "115In", "quadrupole_coupling_size_MHz": 177, "highest_NQR_line_MHz": 29.3}}}, "structure": {"cell": {"a": 11.308, "b": 11.553, "c": 7.345, "beta": 107.81}, "sites": [["Ba", "4e", 0, 0.0834, 0.25], ["Ba", "8f", 0.1563, 0.3856, 0.0556], ["Pd", "4e", 0, 0.8005, 0.25], ["In", "8f", 0.164, 0.3004, 0.5827]], "relaxed_in": "r²SCAN", "starting_structure": "a calculated one from the Alexandria database"}, "ground_state": {"method": "r²SCAN", "program": "our DFT code", "energy_above_hull_meV_per_atom": 42, "magnetic_order": "none"}, "notes_on_the_results": {"notes": ["By Löwdin's projections, In's p orbital along the axis of Vzz holds 0.80 electrons, and the two across it 0.76 each on average. These counts move charge from anions to cations, so they compare only between sites with like neighbours, and to about 0.03 electron. In our tests an imbalance of under 0.2 electron followed the gradient poorly.", "At Ba1, Ba2 and Pd, a coarser mesh of k-points may change the gradient by up to a quarter, or by 0.04 × 10²¹ V/m² where it is small."]}, "run_times": {"this_property": ["Our DFT code, r²SCAN single point with electric field gradients, 2 runs (12 atoms): 19 s (245 k-points) and 31 s (420 k-points) on 16 vCPUs (AMD EPYC).", "Our DFT code, r²SCAN single point (12 atoms, 245 k-points): 32 s on 16 vCPUs (AMD EPYC).", "Together these used 22 vCPU-minutes."]}}